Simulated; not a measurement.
{"formula": "LiMgInMo3O12", "space_group": "P-1", "property": "electric field gradients and quadrupole couplings", "method": {"name": "r²SCAN", "program": "dft", "known_error": "In our tests on 74 crystals, 83 quadrupole couplings of various elements lay typically 10% from the measured ones, and within 25% four times in five, though small ones can be far off."}, "notes": ["The gradients are for atoms at rest. Vzz is the tensor's principal value of largest size. A coupling is the size of eQVzz/h, for the isotope's tabulated quadrupole moment Q (Stone, IAEA, INDC(NDS)-0833, 2021). A site's number counts its element's sites in the structure's order.", "Spin–orbit coupling is left out, which can move the gradients at and beside In. In our tests it moved some heavy elements' by next to nothing, and Bi's in Bi₂Se₃ by over half.", "The remaining notes are on the crystal's structure and ground state.", "In a wide-gap oxide of Ti, V, Nb, Ta, Mo or W, the gap in r²SCAN is typically 0 to 15% below the measured edge of absorption, by our tests."], "caution": "Some of these results are doubtful; see the notes after them.", "structure": {"cell": {"a": 6.988, "b": 8.45, "c": 9.759, "alpha": 96.18, "beta": 106.52, "gamma": 101.67}, "sites": [["Li", "2i", 0.0411, 0.1075, 0.3004], ["Mg", "2i", 0.4609, 0.3058, 0.5061], ["In", "2i", 0.2459, 0.6979, 0.9045], ["Mo", "2i", 0.017, 0.2995, 0.617], ["Mo", "2i", 0.3018, 0.3973, 0.1659], ["Mo", "2i", 0.4943, 0.0072, 0.2486], ["O", "2i", 0.002, 0.1244, 0.695], ["O", "2i", 0.0582, 0.2667, 0.1469], ["O", "2i", 0.1492, 0.2804, 0.4863], ["O", "2i", 0.1506, 0.4762, 0.7565], ["O", "2i", 0.2353, 0.6873, 0.4689], ["O", "2i", 0.2492, 0.5629, 0.0814], ["O", "2i", 0.267, 0.8755, 0.7614], ["O", "2i", 0.3393, 0.9051, 0.074], ["O", "2i", 0.3623, 0.1406, 0.3163], ["O", "2i", 0.4397, 0.2971, 0.0734], ["O", "2i", 0.4448, 0.4752, 0.351], ["O", "2i", 0.4568, 0.136, 0.6398]], "relaxed_in": "r²SCAN", "starting_structure": "a calculated one from the Materials Project"}, "values": {"sites": {"Li": {"Vzz_1e21_V_per_m2": -0.103, "asymmetry": 0.72, "isotope": "7Li", "quadrupole_coupling_size_MHz": 0.099, "highest_NQR_line_MHz": 0.054}, "Mg": {"Vzz_1e21_V_per_m2": 0.62, "asymmetry": 0.57, "isotope": "25Mg", "quadrupole_coupling_size_MHz": 2.99, "highest_NQR_line_MHz": 0.85}, "In": {"Vzz_1e21_V_per_m2": -4.1, "asymmetry": 0.92, "Vzz_axis": "towards a neighbouring O", "isotope": "115In", "quadrupole_coupling_size_MHz": 76.5, "highest_NQR_line_MHz": 11.8}, "Mo1": {"Vzz_1e21_V_per_m2": -1.74, "asymmetry": 0.57, "isotope": "95Mo", "quadrupole_coupling_size_MHz": 0.924, "highest_NQR_line_MHz": 0.263}, "Mo2": {"Vzz_1e21_V_per_m2": 6.31, "asymmetry": 0.21, "isotope": "95Mo", "quadrupole_coupling_size_MHz": 3.36, "highest_NQR_line_MHz": 0.998}, "Mo3": {"Vzz_1e21_V_per_m2": 2.02, "asymmetry": 0.16, "isotope": "95Mo", "quadrupole_coupling_size_MHz": 1.08, "highest_NQR_line_MHz": 0.321}, "O1": {"Vzz_1e21_V_per_m2": 1.27, "asymmetry": 0.76, "isotope": "17O", "quadrupole_coupling_size_MHz": 0.789, "highest_NQR_line_MHz": 0.217}, "O2": {"Vzz_1e21_V_per_m2": 4.31, "asymmetry": 0.33, "isotope": "17O", "quadrupole_coupling_size_MHz": 2.67, "highest_NQR_line_MHz": 0.784}, "O3": {"Vzz_1e21_V_per_m2": 2.85, "asymmetry": 0.67, "isotope": "17O", "quadrupole_coupling_size_MHz": 1.77, "highest_NQR_line_MHz": 0.494}, "O4": {"Vzz_1e21_V_per_m2": 6.2, "asymmetry": 0.21, "isotope": "17O", "quadrupole_coupling_size_MHz": 3.84, "highest_NQR_line_MHz": 1.14}, "O5": {"Vzz_1e21_V_per_m2": 2.37, "asymmetry": 0.71, "isotope": "17O", "quadrupole_coupling_size_MHz": 1.47, "highest_NQR_line_MHz": 0.408}, "O6": {"Vzz_1e21_V_per_m2": 3.77, "asymmetry": 0.16, "isotope": "17O", "quadrupole_coupling_size_MHz": 2.33, "highest_NQR_line_MHz": 0.696}, "O7": {"Vzz_1e21_V_per_m2": 4.15, "asymmetry": 0.49, "isotope": "17O", "quadrupole_coupling_size_MHz": 2.57, "highest_NQR_line_MHz": 0.739}, "O8": {"Vzz_1e21_V_per_m2": 4.54, "asymmetry": 0.34, "isotope": "17O", "quadrupole_coupling_size_MHz": 2.81, "highest_NQR_line_MHz": 0.824}, "O9": {"Vzz_1e21_V_per_m2": 2.78, "asymmetry": 0.08, "isotope": "17O", "quadrupole_coupling_size_MHz": 1.72, "highest_NQR_line_MHz": 0.515}, "O10": {"Vzz_1e21_V_per_m2": 4.17, "asymmetry": 0.19, "isotope": "17O", "quadrupole_coupling_size_MHz": 2.58, "highest_NQR_line_MHz": 0.769}, "O11": {"Vzz_1e21_V_per_m2": 2.9, "asymmetry": 0.14, "isotope": "17O", "quadrupole_coupling_size_MHz": 1.8, "highest_NQR_line_MHz": 0.536}, "O12": {"Vzz_1e21_V_per_m2": 1.84, "asymmetry": 0.27, "isotope": "17O", "quadrupole_coupling_size_MHz": 1.14, "highest_NQR_line_MHz": 0.337}}}, "ground_state": {"method": "r²SCAN", "program": "dft", "energy_above_hull_meV_per_atom": 0, "magnetic_order": "none"}, "notes_on_the_results": {"notes": ["By Löwdin's projections, In's p orbital along the axis of Vzz holds 0.39 electrons, and the two across it 0.38 each on average. These counts move charge from anions to cations, so they compare only between sites with like neighbours, and to about 0.03 electron. In our tests an imbalance of under 0.2 electron followed the gradient poorly.", "Where the asymmetry is near 1, Vzz's sign and axis say little."]}, "run_times": {"this_property": ["r²SCAN single point with electric field gradients (36 atoms, 90 k-points): 28 s on 16 vCPUs (AMD EPYC).", "r²SCAN single point (36 atoms, 90 k-points): 40 s on 16 vCPUs (AMD EPYC).", "Together these used 18 vCPU-minutes."]}}